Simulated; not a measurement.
{"material": "amorphous Ge₄₃Si₂₄Se₃₃", "nominal_atomic_percent": {"Ge": 43.0, "Se": 33.0, "Si": 24.0}, "how_its_cells_were_made": "A learned potential (a NEP) cooled 6 melts of about 100 atoms (starting temperature 1200 K) at 0.7 K/ps, under 0.3 GPa, and another, PET-MAD, annealed them. VASP, in r²SCAN+rVV10 without spin, then relaxed each glass's atoms and volume at 0 K. The melts were cooled under a load, which was chosen to bring six trial glasses near their measured densities. So fast a quench leaves more disorder than a real glass has, and the composition may really crystallise or unmix.", "cells": 6, "density": {"method": "The volume that VASP's r²SCAN+rVV10 gave after the learned potential's quench.", "known_error": "It was about 4% under the measured density in 32 chalcogenide glasses and films.", "g_per_cm3": 4.32}, "thermal_conductivity": {"method": "Calculated by the harmonic theory of Allen and Feldman, in r²SCAN+rVV10 without spin, by our plane-wave PAW DFT code. That relaxed each cell's atoms again at its volume, to 0.003 eV/Å, and found its force constants by perturbation theory, at 300 eV and Γ. They were interpolated to 4×4×4 wavevectors, with the long-ranged forces of the Born charges. Those forces are left out in cells 1 and 3, where the filled and empty levels at that k-point, which may be a defect's, lie within 0.5 eV, and the levels there are smeared by 0.05 eV. A mode's diffusivity sums its couplings to the others by the heat flux, and we gave that sum's delta function a Gaussian's standard deviation of 0.54 to 0.57 meV, which is four spacings of the lower half of the modes. The modes have Bose–Einstein statistics, and the structure is frozen at every temperature. Anharmonicity, the long free paths of sound waves, any electrons' heat and a film's interfaces are left out.", "known_error": "It usually reads low, and it failed its check on changes. For about 35 chalcogenide glasses and films at room temperature, it gave a median of about 0.75 of the measured value, and 0.6 to 1.15 for eight in ten. Most bulk selenides read about 0.7, as did Ge₂Sb₂Te₅, the best-measured film, while one laboratory's films and two Te-rich glasses mostly read high. It followed the changes among bulk Ge–Ga–Se glasses, but among like tellurides it did worse than assuming none. Other temperatures are unchecked, and many such glasses soften or crystallise below 600 K.", "numerical_tests": "In tests on about ten chalcogenide cells, another k-point moved the value at 300 K by up to 4%, and the recommended 500 eV by about 1% at most. Leaving out the Born charges' forces lowered it by 2 to 6%. VASP's force constants, with our own sum, gave 7% more in one cell. Twice the atoms moved GeSe₂'s by −1 ± 3%.", "at_300_k_w_per_m_k": 0.252, "its_standard_error_over_the_cells": 0.004, "by_cell_at_300_k_w_per_m_k": {"1": 0.25, "2": 0.233, "3": 0.255, "4": 0.264, "5": 0.252, "6": 0.257}, "thermal_diffusivity_at_300_k_mm2_per_s": 0.165, "by_temperature_w_per_m_k": {"100 K": 0.214, "150 K": 0.235, "200 K": 0.244, "250 K": 0.249, "300 K": 0.252, "400 K": 0.255, "500 K": 0.256, "600 K": 0.257}}, "minimum_thermal_conductivity": {"method": "Cahill and Pohl's formula, for comparison, with the speeds of sound from Voigt's averages of VASP's r²SCAN+rVV10 elastic constants. For those a learned potential proposed how the ions follow a strain.", "known_error": "It reads high. For about 35 chalcogenides, the value at 300 K was a median 1.3 times the measured one, and 1.1 to 2.1 for eight in ten. Such cells' Young's moduli average about 14% under the measured ones, so the speeds are probably a little low.", "longitudinal_and_transverse_speeds_km_per_s": [3.91, 2.28], "at_300_k_w_per_m_k": 0.53, "at_high_temperature_w_per_m_k": 0.56}, "thermodynamics": {"method": "Our harmonic sums over the same r²SCAN+rVV10 modes of our DFT code, at constant volume.", "known_error": "They weren't checked against measurements. They leave out anharmonicity, expansion, the glass transition and the configurational entropy.", "heat_capacity_j_per_g_k": {"100 K": 0.226, "150 K": 0.286, "200 K": 0.321, "250 K": 0.341, "300 K": 0.354, "400 K": 0.369, "500 K": 0.376, "600 K": 0.38}, "vibrational_entropy_at_300_k_j_per_k_and_mole_of_atoms": 33.4, "zero_point_energy_mev_per_atom": 36.5}, "vibrations": {"method": "Our sums over the same harmonic r²SCAN+rVV10 modes and Allen–Feldman diffusivities of our DFT code, with the cells pooled. A participation ratio is 1 where all atoms share a mode's energy equally.", "known_error": "They weren't checked against measurements. In four cells of various glasses, VASP's wavenumbers agreed within about 5 cm⁻¹ (root mean square). So small a cell describes the lowest band poorly, and overstates a localised mode's participation ratio.", "columns": ["per cent of the modes", "their mean diffusivity in mm²/s", "per cent of the conductivity at 300 K", "their mean participation ratio at Γ", "per cent of the infrared intensity at Γ, by the Born charges of cells 2, 4, 5 and 6"], "by_wavenumber_per_cm": {"0 to 50": [6.2, 0.543, 22.4, 0.29, 1.6], "50 to 100": [23.2, 0.273, 41.8, 0.42, 7.6], "100 to 150": [17.1, 0.176, 19.5, 0.42, 8.7], "150 to 200": [10.5, 0.127, 8.4, 0.31, 9.5], "200 to 250": [13.1, 0.062, 4.9, 0.23, 14.0], "250 to 300": [8.8, 0.028, 1.4, 0.13, 10.1], "300 to 350": [3.7, 0.009, 0.2, 0.06, 8.6], "350 to 400": [8.1, 0.019, 0.8, 0.07, 19.7], "400 to 450": [6.3, 0.014, 0.4, 0.05, 16.2], "450 to 500": [2.2, 0.005, 0.1, 0.04, 3.1], "500 to 550": [0.7, 0.0, 0.0, 0.03, 0.8]}}, "dielectric_response": {"method": "Perturbation theory in r²SCAN+rVV10 by our DFT code, on one shifted k-point, with the ions' part from the harmonic modes at Γ. One soft mode can dominate that part in a cell, so these are medians over cells 2, 4, 5 and 6.", "known_error": "These weren't checked against measurements, and defect levels in a quenched cell's gap can inflate them. In 99 chalcogenide cells the electronic constant was a median 6% above that of a method in VASP, and the static one 9%. In cells 2, 4, 5 and 6, the program warned that the k-points may be too few for this response.", "electronic_dielectric_constant": 13.9, "static_dielectric_constant": 18.6, "mean_born_charges_e": {"Ge": 0.76, "Se": -1.86, "Si": 1.19}}, "run_times": ["r²SCAN+rVV10 relaxation, perturbation theory and Allen–Feldman sums in our DFT code, 2 runs (100 atoms): 678 to 683 s each on 16 vCPUs (AMD EPYC).", "r²SCAN+rVV10 relaxation, perturbation theory with a field and Allen–Feldman sums in our DFT code, 4 runs (100 atoms): 736 to 768 s each on 16 vCPUs (AMD EPYC)."]}